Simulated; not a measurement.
{"formula": "C17H15BrO3S", "space_group": "P-1", "property": "Bader charges", "method": {"name": "r²SCAN+rVV10, with Bader's analysis of the density", "program": "our DFT code", "known_error": "In our tests on over 100 crystals, our DFT code's and VASP's mean charges of an element differed by 0.01 e in the median, and by about 0.3 e at most, in perchlorates, where our DFT code's match a calculation with all the electrons."}, "notes": ["Sites are numbered by element in the order of the structure's list, and are given only where an element's atoms differ by 0.05 e or more.", "A Bader charge is not an oxidation state: in a salt it's usually smaller, and in an alloy it also counts how the atoms share the space.", "Our own script averages the atoms' charges, and gives any maximum of the density on a bond between two like atoms of a non-metal or metalloid to those atoms.", "The remaining notes are on the crystal's structure and ground state.", "In a crystal of molecules, the gap in r²SCAN+rVV10 was typically 35 to 45% narrower than by G₀W₀ in our tests."], "structure": {"cell": {"a": 7.902, "b": 9.808, "c": 9.97, "alpha": 78.73, "beta": 78.93, "gamma": 77.73}, "sites": [["C", "2i", 0.0292, 0.2943, 0.3944], ["C", "2i", 0.0725, 0.5625, 0.6371], ["C", "2i", 0.0966, 0.186, 0.3202], ["C", "2i", 0.1678, 0.1227, 0.5342], ["C", "2i", 0.1884, 0.072, 0.4094], ["C", "2i", 0.2168, 0.1141, 0.7779], ["C", "2i", 0.237, 0.0496, 0.6507], ["C", "2i", 0.25, 0.3839, 0.9725], ["C", "2i", 0.269, 0.2498, 0.0514], ["C", "2i", 0.2785, 0.6027, 0.1944], ["C", "2i", 0.2844, 0.9366, 0.3973], ["C", "2i", 0.3326, 0.9147, 0.6373], ["C", "2i", 0.3544, 0.8626, 0.5133], ["C", "2i", 0.3967, 0.4319, 0.8929], ["C", "2i", 0.4206, 0.7868, 0.0266], ["C", "2i", 0.4338, 0.1638, 0.0528], ["C", "2i", 0.4373, 0.6527, 0.1082], ["H", "2i", -0.0052, 0.4829, 0.6371], ["H", "2i", 0.0907, 0.185, 0.794], ["H", "2i", 0.1148, 0.547, 0.7372], ["H", "2i", 0.1219, 0.4502, 0.9725], ["H", "2i", 0.188, 0.5463, 0.558], ["H", "2i", 0.1723, 0.6224, 0.1333], ["H", "2i", 0.2241, 0.0335, 0.8697], ["H", "2i", 0.2309, 0.6601, 0.2822], ["H", "2i", 0.3198, 0.1762, 0.7684], ["H", "2i", 0.3029, 0.8927, 0.303], ["H", "2i", 0.3071, 0.49, 0.2352], ["H", "2i", 0.2918, 0.8528, 0.027], ["H", "2i", 0.3899, 0.85, 0.7242], ["H", "2i", 0.3814, 0.537, 0.832], ["H", "2i", 0.4474, 0.0589, 0.1139], ["O", "2i", 0.0711, 0.7163, 0.8897], ["O", "2i", 0.0702, 0.2568, 0.5247], ["O", "2i", 0.1035, 0.0383, 0.1345], ["S", "2i", 0.0826, 0.185, 0.1484], ["Br", "2i", 0.492, 0.6785, 0.5033]], "relaxed_in": "r²SCAN+rVV10", "starting_structure": "a measured one from the Crystallography Open Database"}, "values": {"mean_charges_e": {"C": 0.02, "H": 0.06, "O": -1.3, "S": 2.7, "Br": -0.11}, "charges_of_unlike_sites_e": {"C1": 0.49, "C2": 0.0, "C3": -0.18, "C4": 0.43, "C5": 0.01, "C6": 0.0, "C7": 0.07, "C8": -0.02, "C9": -0.22, "C10": -0.02, "C11": 0.04, "C12": 0.02, "C13": -0.12, "C14": -0.02, "C15": -0.04, "C16": -0.03, "C17": 0.0, "H1": 0.07, "H2": 0.04, "H3": 0.08, "H4": 0.08, "H5": 0.06, "H6": 0.05, "H7": 0.05, "H8": 0.03, "H9": 0.04, "H10": 0.09, "H11": 0.02, "H12": 0.09, "H13": 0.08, "H14": 0.07, "H15": 0.07, "O1": -1.38, "O2": -1.16, "O3": -1.37}, "mean_basin_volumes_Å3": {"C": 10.2, "H": 6.5, "O": 16.8, "S": 6.8, "Br": 35.6}}, "ground_state": {"method": "r²SCAN+rVV10", "program": "our DFT code", "energy_above_hull_meV_per_atom": 208, "magnetic_order": "none"}, "run_times": {"this_property": ["Our DFT code, r²SCAN+rVV10 single point with Bader charges (74 atoms, 60 k-points): 81 s on 16 vCPUs (Intel Xeon)."]}}